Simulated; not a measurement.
{"formula": "Ca5Pa3N8", "space_group": "R-3m", "property": "plasma frequency and Fermi velocity", "method": {"name": "r²SCAN", "program": "The DFT code and BoltzTraP2 26.3.1", "known_error": "In our tests on 28 metals, its plasma frequencies missed the measured ones by 13% in the median and were mostly too high, most of all in the magnets Fe and FeSn, at 1.7 and 2.6 times the measured."}, "notes": ["BoltzTraP2 interpolated the bands from 231 irreducible k-points. The sums over the Fermi surface are at 300 K, without spin–orbit coupling. The plasma frequency is Drude's, unscreened. All electrons are taken to have one mean free path λ, which isn't calculated. Correlations that make electrons heavier are left out.", "In reality an actinide's 5f bands are much changed by spin–orbit coupling and by correlation, which are left out, so these figures are only a rough guide wherever those bands reach the Fermi level.", "These are the figures of the magnetic order that is given, and can change much with that order.", "The remaining notes are on the crystal's structure and ground state.", "Few compounds of Pa have been made, so a missing competing phase is likelier than usual.", "DFT can miss strong correlation in the 5f bands of protactinium, so the real states at the Fermi level may be quite different."], "caution": "The crystal's structure or ground state is in some doubt; see the notes after the results.", "values": {"plasma_frequency_eV": 1.62, "rms_fermi_velocity_1e5_m_per_s": 1.8, "resistivity_times_mean_free_path_1e-16_ohm_m2": 38.4, "lowest_plasma_frequency_eV": 1.42, "highest_plasma_frequency_eV": 1.96, "resistivity_times_mean_free_path_along_best_axis_1e-16_ohm_m2": 26.1, "resistivity_times_mean_free_path_along_worst_axis_1e-16_ohm_m2": 50.3, "spin_polarisation_of_current_percent": 20}, "structure": {"cell": {"a": 7.069, "c": 17.011}, "sites": [["Ca", "3a", 0, 0, 0], ["Ca", "3b", 0, 0, 0.5], ["Ca", "9d", 0.5, 0, 0.5], ["Pa", "9e", 0.5, 0, 0], ["N", "6c", 0, 0, 0.2596], ["N", "18h", 0.1554, 0.8446, 0.5946]], "relaxed_in": "r²SCAN", "starting_structure": "a calculated one from the Alexandria database"}, "ground_state": {"method": "r²SCAN", "program": "dft", "energy_above_hull_meV_per_atom": 43, "magnetic_order": "ferromagnetic", "kind_of_order_is_decided_in_this_method": false}, "notes_on_the_results": {"notes": ["The plasma frequency is 1.42 eV in the ab plane and 1.96 along c, with a root mean square of 1.62.", "The resistivity times λ is 50.3 × 10⁻¹⁶ Ω m² in the ab plane and 26.1 along c, with a harmonic mean of 38.4.", "The mean plasma frequency is 1.25 eV for the majority spin and 1.02 eV for the minority spin, which add in squares. In these sums the two spins have 0.36 and 0.11 states per eV and atom, with root-mean-square velocities of 1.59 and 2.37 × 10⁵ m/s. With one relaxation time, the current's spin polarisation is 20%, in favour of the majority spin.", "The remaining notes are on the crystal's structure and ground state.", "The magnetic order is undecided, since no order with opposed spins was tried. DFT often gives a metal weak moments that the real one lacks, so this one's may not be real."]}, "run_times": {"this_property": ["r²SCAN single point with band energies, 5 runs (16 atoms, 7×7×7 k-mesh, spin-polarised): from 13 s (bands at 111 k-points) to 2.4 min (bands at 320 k-points) on 16 vCPUs, summing to 5.0 min.", "BoltzTraP2, band interpolation and Boltzmann transport, 3 runs (16 atoms, 9 bands): from 4 s (44 irreducible k-points) to 5 s (111 irreducible k-points) on 4 vCPUs (AMD EPYC), summing to 13 s.", "Together these used 81 vCPU-minutes."]}}